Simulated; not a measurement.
{"formula": "CsPbYBr6", "space_group": "P312", "property": "electric field gradients and quadrupole couplings", "method": {"name": "r²SCAN+rVV10", "program": "dft", "known_error": "In our tests on 74 crystals, 83 quadrupole couplings of various elements lay typically 10% from the measured ones, and within 25% four times in five, though small ones can be far off."}, "notes": ["The gradients are for atoms at rest. Vzz is the tensor's principal value of largest size. A coupling is the size of eQVzz/h, for the isotope's tabulated quadrupole moment Q (Stone, IAEA, INDC(NDS)-0833, 2021).", "Spin–orbit coupling is left out, which can move the gradients at and beside Pb. In our tests it moved some heavy elements' by next to nothing, and Bi's in Bi₂Se₃ by over half.", "We haven't compared a gradient at Pb with measurement, so the known error doesn't cover it.", "The remaining notes are on the crystal's structure and ground state.", "The gap of a halide in r²SCAN+rVV10 is typically 25 to 35% too narrow, by our tests.", "With spin–orbit coupling a gap in r²SCAN+rVV10 is usually too narrow, so it needn't be nearer the real one than the gap without."], "structure": {"cell": {"a": 7.639, "c": 7.369}, "sites": [["Cs", "1a", 0, 0, 0], ["Pb", "1d", "1/3", "2/3", 0.5], ["Y", "1f", "2/3", "1/3", 0.5], ["Br", "6l", 0.3928, 0.0214, 0.7263]], "relaxed_in": "r²SCAN+rVV10", "starting_structure": "a calculated one from the Alexandria database"}, "values": {"sites": {"Cs": {"Vzz_1e21_V_per_m2": -0.22, "asymmetry": 0.0, "isotope": "133Cs", "quadrupole_coupling_size_MHz": 0.018, "highest_NQR_line_MHz": 0.004}, "Pb": {"Vzz_1e21_V_per_m2": 1.4, "asymmetry": 0.0}, "Y": {"Vzz_1e21_V_per_m2": -1.07, "asymmetry": 0.0}, "Br": {"Vzz_1e21_V_per_m2": -9.41, "asymmetry": 0.52, "Vzz_axis": "at 89° to its shortest bond (to Y)", "isotope": "79Br", "quadrupole_coupling_size_MHz": 70.2, "highest_NQR_line_MHz": 36.6}}}, "ground_state": {"method": "r²SCAN+rVV10", "program": "dft", "energy_above_hull_meV_per_atom": 47, "magnetic_order": "none"}, "notes_on_the_results": {"notes": ["By Löwdin's projections, Br's p orbital along the axis of Vzz holds 1.88 electrons, and the two across it 1.77 each on average. These counts move charge from anions to cations, so they compare only between sites with like neighbours, and to about 0.03 electron. In our tests an imbalance of under 0.2 electron followed the gradient poorly."]}, "run_times": {"this_property": ["r²SCAN+rVV10 single point with electric field gradients (9 atoms, 5×5×5 k-mesh): 30 s on 4 vCPUs (Intel Xeon).", "r²SCAN+rVV10 single point (9 atoms, 5×5×5 k-mesh): 39 s on 4 vCPUs (Intel Xeon).", "Together these used 4.6 vCPU-minutes."]}}